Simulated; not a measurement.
{"material": "amorphous Zn₅₇Ga₄₃ oxide", "family": "amorphous oxide semiconductors", "design": {"base": "Zn", "second": "Ga", "second_percent": 43, "third": null, "third_percent": 0, "fourth": null, "fourth_percent": 0}, "nominal_atomic_percent": {"Ga": 19.41, "O": 54.85, "Zn": 25.73}, "method": "One cell of this glass, which learned potentials quenched from the melt and DFT then relaxed. One cell's values scatter about the glass's. Springs kept the hot anions from pairing. So fast a quench leaves more disorder than a real glass has, and the composition may really crystallise or unmix. VASP then calculated the cells in r²SCAN+rVV10 at one k-point, without spin. A cell counts as relaxed if no force is over 0.15 eV/Å. A learned potential proposes how the ions follow a strain or a field, and directions in which it slides are pinned. That can leave one cell's modulus a fifth too high. The moduli are Voigt's averages, an upper bound. Neighbours are counted within 1.32 times the cation's usual distance to its three nearest anions, and their means are over the cations. The mean bond length averages each kind of bond's median. The formation energy is from the elements' crystals and molecules, whose runs had their own cutoff and k-meshes, with no correction. The electrons' responses are plain r²SCAN's. ε∞ is from our DFT code, by perturbation theory on a 3×3×3 mesh, with the cells as VASP had relaxed them. The ions' part of κ is VASP's, with Born charges from a finite field at one k-point. The spectrum is VASP's, of independent electrons on a 3×3×3 mesh, with the empty bands raised by HSE06's shift. Tauc's line is fitted where α is 30,000 to 200,000 per cm, and no gap is given where it ends well below the cells' lowest transitions. The index is at 633 nm, from our DFT code's ε∞, with that spectrum's dispersion.", "check_against_measurements": {"summary": "Against measurements on dense films and bulk glasses of oxides and oxynitrides, this method's mean error, and its root-mean-square error in a change, were: density 1% low and 5% (45 cases); Young's modulus 18% low and 21% (29 cases); index 1% high and 3% (34 cases); dielectric constant κ 3% low and 37% (76 cases); Tauc gap 13% low and 23% (31 cases, and 1 with no value). Over amorphous materials of all sorts, they were 1% high and 2% for 50 bond lengths, and 1% high and 13% for 53 coordination numbers. No formation energy or thermal conductivity was compared. Those cases had ε∞ from VASP's finite field at one k-point, so the index and κ with our DFT code's ε∞ haven't been compared with measurements.", "properties": {"density": {"bar": "met", "least_change_taken_as_resolved": "12%"}, "Young's modulus": {"bar": "missed, with an error in a change of 21% (23% among films), against a bar of 11% and 64% for predicting no change", "least_change_taken_as_resolved": "26%"}, "refractive index": {"bar": "missed, with an error in a change of 4.1% among films, against a bar of 3.5% and 19% for predicting no change", "least_change_taken_as_resolved": "7%"}, "dielectric constant κ": {"bar": "missed, with an error in a change of 37% (45% among films), against a bar of 15% and 90% for predicting no change", "least_change_taken_as_resolved": "57%"}, "mean bond length": {"bar": "missed, with an error in a change of 2.7% among films, against a bar of 2% and 22% for predicting no change", "least_change_taken_as_resolved": "4%"}, "mean coordination number": {"bar": "missed, with an error in a change of 13% (15% among films), against a bar of 10% and 69% for predicting no change", "least_change_taken_as_resolved": "17%"}}}, "atoms_in_the_cell": {"Ga": 20, "O": 56, "Zn": 26}, "density_g_per_cm3": 5.399, "youngs_modulus_gpa": 100.133, "mean_coordination": 4.348, "mean_bond_length_angstrom": 1.937, "formation_energy_ev_per_atom": -1.78, "static_dielectric_constant": 12.374, "refractive_index": 2.004, "bulk_modulus_gpa": 104.32, "shear_modulus_gpa": 37.362, "electronic_dielectric_constant": 3.854, "hse06_gap_between_levels_at_gamma_ev": 2.823, "failures": [], "structure_from_the_learned_potential": {"cubic_cell_side_angstrom": 10.737, "positions_angstrom": {"Ga": [[3.447, 6.407, 3.856], [6.572, 2.578, 5.092], [10.197, 0.733, 4.607], [3.905, 3.387, 7.271], [2.055, 0.96, 2.694], [10.374, 6.879, 7.39], [1.375, 6.701, 1.527], [10.165, 0.542, 10.306], [9.602, 2.123, 2.049], [6.558, 10.366, 6.601], [8.345, 1.606, 7.874], [3.589, 8.956, 1.906], [8.619, 8.783, 5.621], [2.871, 6.765, 6.979], [4.473, 0.169, 4.556], [5.362, 1.088, 9.195], [8.327, 9.287, 8.783], [8.991, 4.358, 8.691], [6.255, 9.659, 0.543], [3.19, 9.809, 7.649]], "O": [[1.31, 6.338, 7.824], [1.947, 10.218, 6.264], [5.785, 1.369, 3.714], [6.632, 9.304, 2.286], [9.395, 0.146, 8.647], [0.778, 10.515, 3.621], [1.136, 4.854, 1.619], [8.282, 7.231, 4.535], [3.147, 7.161, 2.196], [0.744, 7.804, 3.004], [9.379, 5.362, 7.113], [5.87, 3.539, 0.802], [8.02, 5.594, 9.883], [4.9, 3.29, 5.566], [10.141, 4.963, 4.198], [5.899, 0.767, 0.275], [1.511, 9.636, 8.793], [5.135, 5.957, 10.126], [7.807, 2.952, 9.048], [3.847, 5.228, 7.13], [0.958, 1.563, 10.154], [0.7, 2.247, 2.225], [3.006, 1.333, 4.344], [9.639, 10.4, 5.95], [7.505, 8.713, 10.31], [3.774, 8.056, 7.964], [2.317, 10.289, 1.397], [4.721, 10.543, 6.339], [10.395, 7.937, 5.892], [2.647, 3.919, 9.924], [7.359, 1.419, 6.258], [8.854, 1.302, 0.589], [2.72, 4.709, 3.996], [10.337, 6.854, 0.654], [0.33, 2.306, 4.967], [7.523, 6.345, 2.002], [7.559, 8.804, 7.198], [10.402, 9.661, 0.362], [2.058, 7.115, 10.509], [3.311, 2.275, 1.968], [9.824, 8.119, 8.635], [5.013, 2.813, 8.63], [3.752, 9.5, 3.65], [8.852, 1.153, 3.418], [4.59, 8.867, 0.383], [7.078, 9.678, 4.906], [5.267, 6.393, 4.123], [6.607, 5.579, 7.004], [2.606, 7.316, 5.25], [2.264, 2.635, 7.282], [8.848, 3.755, 1.614], [7.726, 3.953, 4.733], [10.636, 4.334, 9.586], [3.806, 0.174, 9.01], [9.819, 2.752, 7.484], [6.815, 0.247, 8.431]], "Zn": [[1.896, 3.143, 0.761], [5.169, 1.924, 1.695], [7.525, 2.697, 0.181], [0.886, 2.828, 8.621], [7.963, 5.767, 5.766], [10.331, 6.874, 4.215], [0.212, 9.886, 7.348], [1.6, 5.452, 9.518], [6.45, 5.975, 8.75], [0.302, 9.414, 2.064], [0.955, 4.064, 3.44], [4.522, 4.049, 10.107], [9.858, 3.681, 5.752], [0.548, 8.281, 9.955], [6.665, 7.614, 3.357], [3.909, 7.496, 9.892], [6.453, 5.412, 0.773], [7.316, 10.737, 3.328], [5.246, 5.393, 5.741], [8.493, 7.222, 0.39], [1.884, 9.03, 4.638], [3.695, 3.121, 3.919], [8.366, 4.924, 3.124], [2.285, 0.085, 10.205], [10.097, 4.908, 0.645], [1.83, 1.431, 5.922]]}}, "structure_relaxed_by_dft": {"cubic_cell_side_angstrom": 10.707, "positions_angstrom": {"Ga": [[3.453, 6.381, 3.857], [6.563, 2.565, 5.059], [10.144, 0.762, 4.617], [3.91, 3.378, 7.261], [2.032, 0.946, 2.691], [10.365, 6.879, 7.346], [1.397, 6.659, 1.523], [10.128, 0.531, 10.297], [9.55, 2.114, 2.049], [6.517, 10.307, 6.59], [8.34, 1.594, 7.834], [3.574, 8.911, 1.901], [8.596, 8.772, 5.597], [2.896, 6.765, 6.969], [4.455, 0.156, 4.542], [5.366, 1.098, 9.173], [8.271, 9.274, 8.751], [8.948, 4.369, 8.653], [6.24, 9.64, 0.53], [3.176, 9.801, 7.633]], "O": [[1.325, 6.343, 7.807], [1.91, 10.19, 6.255], [5.756, 1.367, 3.686], [6.626, 9.275, 2.271], [9.381, 0.146, 8.624], [0.723, 10.481, 3.624], [1.134, 4.814, 1.614], [8.268, 7.221, 4.513], [3.181, 7.1, 2.177], [0.779, 7.781, 2.997], [9.377, 5.356, 7.063], [5.848, 3.545, 0.826], [7.998, 5.599, 9.85], [4.884, 3.268, 5.547], [10.112, 4.955, 4.156], [5.905, 0.787, 0.283], [1.52, 9.609, 8.788], [5.123, 5.959, 10.099], [7.813, 2.923, 9.034], [3.871, 5.226, 7.138], [0.947, 1.564, 10.138], [0.68, 2.221, 2.208], [2.985, 1.317, 4.331], [9.578, 10.403, 5.968], [7.46, 8.657, 10.268], [3.813, 8.059, 7.938], [2.276, 10.234, 1.406], [4.682, 10.51, 6.336], [10.398, 7.948, 5.842], [2.642, 3.895, 9.872], [7.298, 1.402, 6.26], [8.79, 1.25, 0.618], [2.712, 4.687, 3.995], [10.324, 6.832, 0.659], [0.34, 2.341, 4.927], [7.512, 6.344, 1.996], [7.52, 8.723, 7.164], [10.324, 9.599, 0.364], [2.068, 7.105, 10.48], [3.288, 2.259, 1.952], [9.804, 8.129, 8.581], [5.048, 2.824, 8.608], [3.741, 9.449, 3.644], [8.775, 1.214, 3.459], [4.564, 8.874, 0.366], [7.04, 9.656, 4.875], [5.281, 6.368, 4.132], [6.641, 5.423, 7.018], [2.604, 7.299, 5.239], [2.263, 2.631, 7.262], [8.803, 3.744, 1.588], [7.718, 3.945, 4.709], [10.604, 4.334, 9.542], [3.791, 0.217, 8.989], [9.808, 2.735, 7.432], [6.804, 0.186, 8.428]], "Zn": [[1.876, 3.118, 0.742], [5.152, 1.925, 1.705], [7.489, 2.677, 0.187], [0.879, 2.825, 8.59], [7.934, 5.775, 5.743], [10.31, 6.858, 4.184], [0.192, 9.868, 7.363], [1.602, 5.439, 9.492], [6.422, 6.004, 8.713], [0.297, 9.384, 2.055], [0.955, 4.002, 3.444], [4.512, 4.049, 10.089], [9.819, 3.702, 5.725], [0.542, 8.243, 9.931], [6.643, 7.604, 3.346], [3.906, 7.494, 9.854], [6.448, 5.41, 0.762], [7.302, 0.008, 3.292], [5.266, 5.354, 5.741], [8.486, 7.221, 0.397], [1.822, 8.991, 4.634], [3.693, 3.104, 3.901], [8.341, 4.921, 3.098], [2.29, 0.088, 10.196], [10.064, 4.886, 0.635], [1.809, 1.432, 5.908]]}}, "run_times": ["r²SCAN response to a field in our DFT code, 4 runs (102 to 104 atoms): 26 to 31 s each on one H100."]}